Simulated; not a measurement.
{"formula": "ErCuS2", "space_group": "Pnma", "property": "electric field gradients and quadrupole couplings", "method": {"name": "r²SCAN", "program": "our DFT code", "known_error": "In our tests on 74 crystals, 83 quadrupole couplings of various elements lay typically 10% from the measured ones, and within 25% four times in five, though small ones can be far off."}, "notes": ["The gradients are for atoms at rest. Vzz is the tensor's principal value of largest size. A coupling is the size of eQVzz/h, for the isotope's tabulated quadrupole moment Q (Stone, IAEA, INDC(NDS)-0833, 2021). A site's number counts its element's sites in the structure's order.", "Any hyperfine field from the 4f moments of Er is left out.", "The remaining notes are on the crystal's structure and ground state.", "Er is calculated as trivalent, with its 4f electrons held in the core, so their moment and levels are left out. Its PAW file is pslibrary's, regenerated with an added f projector that was set by agreement with VASP.", "r²SCAN puts Cu's and Ag's filled d levels too high, so such a compound's gap is typically 0.6 to 1.1 eV too narrow, and can close."], "values": {"sites": {"Er": {"Vzz_1e21_V_per_m2": null}, "Cu": {"Vzz_1e21_V_per_m2": -3.09, "asymmetry": 0.08, "Vzz_axis": "towards a neighbouring S", "isotope": "63Cu", "quadrupole_coupling_size_MHz": 16.5, "highest_NQR_line_MHz": 8.24}, "S1": {"Vzz_1e21_V_per_m2": 4.54, "asymmetry": 0.24, "isotope": "33S", "quadrupole_coupling_size_MHz": 7.62, "highest_NQR_line_MHz": 3.85}, "S2": {"Vzz_1e21_V_per_m2": -5.03, "asymmetry": 0.1, "isotope": "33S", "quadrupole_coupling_size_MHz": 8.44, "highest_NQR_line_MHz": 4.23}}}, "structure": {"cell": {"a": 13.278, "b": 3.911, "c": 6.214}, "sites": [["Er", "4c", 0.1341, 0.25, 0.0003], ["Cu", "4c", 0.4556, 0.25, 0.1215], ["S", "4c", 0.2956, 0.25, 0.2595], ["S", "4c", 0.4603, 0.25, 0.744]], "relaxed_in": "r²SCAN", "starting_structure": "a measured one from the Crystallography Open Database"}, "ground_state": {"method": "r²SCAN", "program": "our DFT code", "energy_above_hull_meV_per_atom": 0, "magnetic_order_without_4f_moments": "none"}, "notes_on_the_results": {"notes": ["In 10²¹ V/m², Vzz comes out as −2.18 (asymmetry 0.59) at Er. That isn't given as a value, since the 4f electrons are frozen as a round shell, which leaves out their own gradient.", "Among the atoms of Cu, Vzz lies along 2 different directions.", "By Löwdin's projections, Cu's d orbitals hold 9.80 electrons, and dxy + dx²−y² − (dxz + dyz)/2 − dz² is −0.01, with z along the axis of Vzz. These counts move charge from anions to cations, so they compare only between sites with like neighbours, and to about 0.03 electron. A positive imbalance makes Vzz more positive, but uneven p orbitals, which aren't counted, often outweigh it."]}, "run_times": {"this_property": ["Our DFT code, r²SCAN single point with electric field gradients (16 atoms, 112 k-points): 29 s on 4 vCPUs (AMD EPYC).", "Our DFT code, r²SCAN single point (16 atoms, 112 k-points): 38 s on 4 vCPUs (AMD EPYC).", "Together these used 4.5 vCPU-minutes."]}}